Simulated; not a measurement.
{"formula": "NaSH·H2O", "space_group": "C2/m", "property": "effective masses", "method": {"name": "r²SCAN+rVV10 without spin–orbit coupling or phonons, as the bare bands' conductivity masses, averaged over each edge's carriers at 300 K", "program": "The DFT code and BoltzTraP2 26.3.1", "known_error": "We have no test on bands as narrow as its holes', whose masses depend strongly on the functional, and whose real carriers often hop as small polarons, while in our tests the electrons' masses of 12 semiconductors were 8% off HSE06's."}, "notes": ["A carrier's mass is the harmonic mean over directions.", "The distance to the next band is the least at one k-point, among the states within 0.1 eV of the edge.", "Coordinates of k are in the reciprocal axes of the conventional cell.", "The remaining notes are on the crystal's structure and ground state.", "The gap in r²SCAN+rVV10 is typically 20 to 30% too narrow, by our tests."], "structure": {"cell": {"a": 9.099, "b": 9.929, "c": 3.915, "beta": 101.89}, "sites": [["Na", "4g", 0, 0.1825, 0], ["O", "4h", 0, 0.3058, 0.5], ["H", "4i", 0.2843, 0, 0.8486], ["H", "8j", 0.0854, 0.3669, 0.5874], ["S", "4i", 0.237, 0, 0.1526]], "relaxed_in": "r²SCAN+rVV10", "starting_structure": "a calculated one, made by putting other elements into a structure from the Materials Project or the Crystallography Open Database and relaxing it with the learned potential PET-OMat"}, "values": {"electron_mass_mₑ": 0.45, "electron_masses_by_direction_mₑ": {"at 27° from the normal to the ab plane": 0.41, "along b": 0.46, "at 5° from [10−1]": 0.48}, "electron_density_of_states_mass_mₑ": 0.44, "effective_density_of_conduction_states_at_300_K_per_cm3": 7.3e+18, "conduction_bottom_at": "Γ", "distance_to_the_next_conduction_band_eV": 1.34, "hole_mass_mₑ": 5.2, "hole_masses_by_direction_mₑ": {"at 25° from the normal to the ab plane": 3.0, "at 4° from [10−1]": 7.2, "along b": 9.7}, "hole_density_of_states_mass_mₑ": 8.5, "effective_density_of_valence_states_at_300_K_per_cm3": 6.2e+20, "valence_top_at": "near k = (0.47, 0, 0.45)", "distance_to_the_next_valence_band_eV": 0.0}, "ground_state": {"method": "r²SCAN+rVV10", "program": "dft", "energy_above_hull_meV_per_atom": 9, "magnetic_order": "none"}, "run_times": {"this_property": ["r²SCAN+rVV10 single point with band energies, 5 runs (12 atoms, 75 k-points): from 5 s (bands at 320 k-points) to 8 s (bands at 304 k-points) on 16 vCPUs (Intel Xeon), summing to 33 s.", "r²SCAN+rVV10 single point with band energies (12 atoms, 75 k-points, bands at 1 k-point): 7 s on 4 vCPUs (Intel Xeon).", "BoltzTraP2, band interpolation and Boltzmann transport (12 atoms, 4 bands, 586 irreducible k-points): 14 s on 4 vCPUs (AMD EPYC).", "Together these used 10 vCPU-minutes."]}}